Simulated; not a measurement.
{"formula": "CdSe2O5", "space_group": "C2/c", "property": "spin–orbit splittings at the band edges", "method": {"name": "r²SCAN with spin–orbit coupling", "program": "dft", "known_error": "In our tests on 11 semiconductors with no atom heavier than tellurium, r²SCAN's split-off energies were typically 5% under the measured ones (in Carrier and Wei, arXiv:cond-mat/0403409), while its gaps are usually too narrow, and its spin splittings have had only one test against measurement (Sakano et al., arXiv:1205.3005)."}, "notes": ["The bands, and so the gap, were made self-consistent with spin–orbit coupling, with no atom moved.", "The crystal has an inversion, which with time reversal keeps every level twofold, so no band's spins are split.", "Coordinates of k are in the reciprocal axes of the conventional cell.", "The remaining notes are on the crystal's structure and ground state.", "The gap in r²SCAN is typically 20 to 30% too narrow, by our tests."], "structure": {"cell": {"a": 8.116, "b": 11.36, "c": 6.063, "beta": 119.63}, "sites": [["Cd", "4e", 0, 0.0869, 0.25], ["Se", "8f", 0.1449, 0.3576, 0.1197], ["O", "4e", 0, 0.4149, 0.25], ["O", "8f", 0.1596, 0.0657, 0.6826], ["O", "8f", 0.2002, 0.2212, 0.2302]], "relaxed_in": "r²SCAN", "starting_structure": "a measured one from the Crystallography Open Database"}, "values": {"r²SCAN_gap_without_the_coupling_eV": 3.58, "r²SCAN_gap_with_the_coupling_eV": 3.57, "valence_top_at": "near k = (0.44, 0, 0.15)", "conduction_bottom_at": "Γ", "valence_spin_splitting_meV": 0, "valence_spin_splitting_coefficient_α_eV_Å": 0, "conduction_spin_splitting_meV": 0, "conduction_spin_splitting_coefficient_α_eV_Å": 0}, "ground_state": {"method": "r²SCAN", "program": "dft", "energy_above_hull_meV_per_atom": 0, "magnetic_order": "none"}, "notes_on_the_results": {"notes": ["Without the coupling, neither edge is a threefold level that lies clear of the other bands, so no split-off energy is given."]}, "run_times": {"this_property": ["r²SCAN+SOC single point with band energies (16 atoms, 45 k-points, with a search for the band edges over many further k-points): 13 s on 16 vCPUs (AMD EPYC)."]}}